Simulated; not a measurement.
{"formula": "C14H10HgN6S2", "space_group": "C2/c", "property": "lattice thermal conductivity", "of": {"temperature_K": 300}, "method": {"name": "the phonons' Boltzmann equation with three-phonon, four-phonon and isotope scattering, and wave-like tunnelling between branches, on forces from r²SCAN+rVV10", "program": "The DFT code, phono3py 4.13 and FourPhonon 1.3, with our own scripts for the force constants", "known_error": "In our tests near 300 K, some in PBEsol, crystals that were too anharmonic for this method or had imaginary modes came out at 0.3 to 4 times the measured value."}, "notes": ["An element's sites are numbered in the order in which the structure lists them.", "Wavevectors q are in the reciprocal axes of the conventional cell.", "The values leave out spin–orbit coupling.", "The remaining notes are on the crystal's structure and ground state.", "The gap in r²SCAN+rVV10 is typically 20 to 30% too narrow, by our tests."], "caution": "Some of these results are doubtful; see the notes after them.", "values": {"conductivity_W_per_m_K": null}, "structure": {"cell": {"a": 14.257, "b": 6.982, "c": 16.333, "beta": 96.61}, "sites": [["Hg", "4e", 0, 0.008, 0.25], ["C", "8f", 0.0366, 0.4325, 0.6113], ["C", "8f", 0.041, 0.396, 0.1536], ["C", "8f", 0.0501, 0.3731, 0.9294], ["C", "8f", 0.0593, 0.1966, 0.9772], ["C", "8f", 0.1171, 0.3367, 0.3831], ["C", "8f", 0.1282, 0.4928, 0.9266], ["C", "8f", 0.2072, 0.0891, 0.8228], ["N", "8f", 0.0101, 0.0778, 0.5257], ["N", "8f", 0.0341, 0.2822, 0.3433], ["N", "8f", 0.2421, 0.1045, 0.8908], ["H", "8f", 0.0998, 0.3489, 0.6083], ["H", "8f", 0.1072, 0.3456, 0.1856], ["H", "8f", 0.1256, 0.1699, 0.0159], ["H", "8f", 0.176, 0.2399, 0.3804], ["H", "8f", 0.1961, 0.4537, 0.9588], ["S", "8f", 0.1619, 0.0666, 0.7249]], "relaxed_in": "r²SCAN+rVV10", "starting_structure": "a measured one from the Crystallography Open Database"}, "ground_state": {"method": "r²SCAN+rVV10", "program": "dft", "energy_above_hull_meV_per_atom": 309, "magnetic_order": "none"}, "notes_on_the_results": {"notes": ["The conductivity isn't settled, since the calculation gives its phonons a mean width of 44.8% of their frequencies, counting none as over 100%, which is too wide for the method, whose limit is 8%. That width may be the method's error, since the crystal has stiff bonds, with phonons up to 3221 cm⁻¹, and where such bonds swing, as in a molecular ion, this method can overstate four-phonon scattering. Without four-phonon scattering, whose calculated rates are unsure once they are so high, the mean width would be 6.2%. The fitted force constants give no imaginary phonon.", "Much of the heat would pass by tunnelling between modes, which this method overestimates in a crystal of weakly bound layers, chains or molecules. The solution itself came to 2.48 W/(m K), as a mean over directions. That and the figures below may be far off, and count as no values. In our tests, crystals that were too anharmonic mostly came out at 0.4 to 0.9 times their measured conductivities, but CuI at 4 times. The force constants were fitted to the forces in 70 randomly displaced supercells, with Born charges found by perturbation theory with r²SCAN.", "By direction, the solution came to 3.60 W/(m K) along a, 1.61 along b and 1.90 along c, and its principal values are 1.24, 1.61 and 4.60. The lowest lies 26° from c. The lowest isn't settled, since much of it is tunnelling between modes, which this method overestimates across weakly bound layers or chains. The middle principal value, 1.61, may be too high, since 98% of it is tunnelling between modes, which this method overestimates across weakly bound chains or molecules.", "The heat capacity is 1.49 MJ/(m³ K). In displacements as large as classical thermal motion's, the cubic forces are 14% of the harmonic ones. The strongest bonds set that figure, which says little of a loosely held atom. Over all the modes, most of which carry little heat, the phonons' widths are on average 44.8% of their frequencies, and would be 6.2% without four-phonon scattering. Four-phonon collisions make 65% of the scattering of those that carry the heat.", "Half of the heat is carried by phonons below 27 cm⁻¹, and nine tenths below 160, in a spectrum that reaches 3221 and whose widest gap runs from 2169 to 3094. Half is carried by free paths of over 0.47 nm, in modes that hold 1.6% of the heat capacity. Half is carried by phonons that are faster than 1.0 km/s, and half by those that live longer than 0.58 ps. These medians follow whichever modes still carry the heat, so more scattering can raise them.", "By frequency, in steps of 50 cm⁻¹ from zero, the shares of the heat are 70, 11, 8, 6, 0 and 1%, with 4% above 300. By branch, counted from the lowest at each wavevector, the first 6 carry 18, 9, 24, 5, 4 and 3%, and the other 192 together 37%.", "These are the 8 modes with the largest shares of the heat on this mesh of 90 wavevectors, each with its number of equivalent wavevectors, its frequency, speed and lifetime, and their joint share: branch 3 at q = (0, 1/5, 1/3), ×4, 17 cm⁻¹, 1.8 km/s, 1.7 ps, 9.2%; branch 3 at q = (1/3, 1/5, −1/3), ×4, 19 cm⁻¹, 1.4 km/s, 1.7 ps, 5.2%; branch 1 at q = (0, 1/5, 1/3), ×4, 10 cm⁻¹, 1.2 km/s, 2.1 ps, 4.9%; branch 1 at q = (0, 0, 1/3), ×2, 9 cm⁻¹, 1.3 km/s, 3.1 ps, 3.9%; branch 3 at q = (2/3, 0, 0), ×2, 24 cm⁻¹, 1.4 km/s, 2.3 ps, 2.5%; branch 1 at q = (0, 1/5, 0), ×2, 11 cm⁻¹, 1.2 km/s, 1.1 ps, 1.9%; branch 8 at q = (0, 0, 1/3), ×2, 46 cm⁻¹, 1.4 km/s, 1.7 ps, 1.8%; branch 1 at q = (1/3, 0, 0), ×2, 8 cm⁻¹, 1.0 km/s, 2.0 ps, 1.7%. The modes nearest Γ also stand for the longer waves that the mesh misses, so their shares, and those of the lowest frequencies, depend on the mesh. The four-phonon rates are sampled at random, so the lifetime and share of a mode that is scattered mostly that way can be far off.", "It would be 4% higher without four-phonon scattering, the same with one isotope of each element, and the same by relaxation times, which treat every collision as resisting the flow. Tunnelling between modes gives 99% of it, or 2.5 W/(m K), which is left out of the shares of the heat above. In grains of 100 nm, whose walls scatter every phonon, it is 2.48 W/(m K), or 100% as much. That includes 2.5 W/(m K) of tunnelling, which was calculated again with the walls' scattering added to the modes' widths. Of the heat in those grains, tunnelling aside, half is carried below 28 cm⁻¹ and nine tenths below 160, and the lowest three branches carry 51%. Tunnelling isn't calculated again for the mean values without four-phonon scattering and with one isotope of each element, but is held at 2.5 W/(m K).", "By the fitted force constants, the lowest optical mode at Γ is 21 cm⁻¹, with 31% of its kinetic energy on C, 28% on S, 20% on N (11% on N1) and 19% on Hg; and the lowest mode of the waves that double the cell, at q = (0, 0, 1/2), is 11 cm⁻¹, with 49% of its kinetic energy on Hg, 21% on S and 20% on C. Under 40 cm⁻¹ the fit can be off by tens of cm⁻¹, and can hide a weak instability. A mode can be low because its atoms are heavy, so these shares needn't show which atom is held most loosely.", "At 300 K its phonons are strongly damped. Heat then also shifts their frequencies, which is left out, and can change the value by a third or more. The widths and the four-phonon share may be too high, and the conductivity too low, since the crystal has stiff bonds, with phonons up to 3221 cm⁻¹, and where such bonds swing, as in a molecular ion, this method can overstate four-phonon scattering. Hydrogen's zero-point motion is large, and its effect on the force constants is left out. In our test, r²SCAN gave LiH 1.5 times its measured conductivity, and NaH 3 times a pressed pellet's.", "In its harmonic spectrum, by frozen waves, a mode at Γ or on the zone's boundary is too soft, beside the calculation's noise, to be sure of its frequency or that it's real."]}, "run_times": {"this_property": ["Drawing of randomly displaced supercells: 14 s on 4 vCPUs (AMD EPYC).", "r²SCAN+rVV10 single point, 74 runs: from 6 s (198 atoms, 1 k-point) to 47 s (330 atoms, 2 k-points) on 16 vCPUs, summing to 19 min.", "r²SCAN DFPT permittivity and Born charges with their ground state (66 atoms, 24 k-points, further k-points of its own for the field's response): 28 s on 16 vCPUs (AMD EPYC).", "phono3py and FourPhonon, phonon Boltzmann transport with three-phonon scattering and randomly sampled four-phonon processes, after a fit of force constants to given forces (66 atoms, 90 three-phonon q-points): 36 min on 32 vCPUs (AMD EPYC).", "Together these used 24 vCPU-hours."]}}